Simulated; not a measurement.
{"formula": "ZrS2", "space_group": "P-3m1", "property": "the electronic and static permittivities, Born charges and optical vibrations at Γ", "method": {"name": "the dielectric response, starting from the crystal as relaxed in r²SCANh", "program": "our DFT code", "run_in": "r²SCANh", "as_run": ["Our DFT code calculated the response to a field and the vibrations at Γ by perturbation theory in r²SCANh, for the relaxed crystal."], "by_quantity": ["birefringence: r²SCANh, of the electrons alone, at long wavelengths; in size", "refractive index: r²SCANh, of the electrons alone, at long wavelengths"], "in_general": "Perturbation theory gives the electronic permittivity and, except in most magnets, the Born charges. Where it can't take the ground state's functional, another stands in. Harmonic vibrations give the ions' part. Against measurements, r²SCAN's electronic permittivity was typically 5% off (HSE06's 2%), at worst 31% high or 66% low, and the top frequency 3%. Across 120 crystals, r²SCAN's static permittivity was typically 4% off below 20, and 21% above. Our DFT code gives the electrons' response and force constants. A repeat uses VASP. Our own scripts take slopes where runs give only forces or Berry phases, impose symmetry and sum rules, find the modes, and apply Gonze and Lee's formulas."}, "notes": ["Our DFT code calculated the response to a field and the vibrations at Γ by perturbation theory in r²SCANh, for the relaxed crystal."], "values": {"electronic_permittivity": 6.89, "static_permittivity": 27.8, "refractive_index": 2.624, "birefringence": 0.829, "lowest_optical_vibration_at_Γ_in_cm⁻¹": 161, "highest_vibration_at_Γ_without_the_longitudinal_shift_in_cm⁻¹": 334, "highest_vibration_at_Γ_with_the_longitudinal_shift_in_cm⁻¹": 355}, "structure": {"cell": {"a": 3.688, "c": 6.108}, "sites": [["Zr", "1a", 0, 0, 0], ["S", "2d", "1/3", "2/3", 0.2346]], "relaxed_in": "r²SCANh", "starting_structure": "a calculated one from the Materials Project"}, "notes_on_the_results": {"notes": ["Electronic permittivity ε∞, with the ions held: 8.25 in the plane of a and b and 4.17 along c, with a mean of 6.89. Well below the gap and above the vibrations, the mean gives a refractive index of 2.624, and the birefringence is 0.829, with the lower index for a field along c.", "Born charges in e, as means over directions: Zr +5.04 (principal values +1.81, +6.66 and +6.66), S −2.52 (principal values −3.33, −3.33 and −0.90).", "Static permittivity, with the ions free and the cell held: 39.4 in the plane of a and b and 4.70 along c, with a mean of 27.8. Of the 20.9 that the ions add to the mean, 20.7 comes from the vibration at 161 cm⁻¹ (kinetic energy 59% S and 41% Zr). The polar vibrations' mean frequency, weighted by what each adds and taken over inverse squares, is 161 cm⁻¹.", "Optical vibrations at Γ, without the longitudinal shift, in cm⁻¹: 161* (×2), 255 (×2), 320, 334*. Those marked * are infrared-active. The lowest one's kinetic energy is 59% S and 41% Zr, and the highest one's 59% S and 41% Zr. With the field that a long polar wave brings, the highest frequency in any direction is 355 cm⁻¹."]}, "run_times": {"this_calculation": ["Our DFT code, r²SCANh DFPT Γ-point phonons with their ground state (3 atoms, 243 k-points): 2.4 min on 16 vCPUs (Intel Xeon).", "Our DFT code, r²SCANh single point (3 atoms, 75 k-points): 6 s on 16 vCPUs (AMD EPYC).", "Our DFT code, r²SCANh DFPT permittivity and Born charges with their ground state, 2 runs (3 atoms): 59 s (75 k-points) and 70 s (288 k-points) on 16 vCPUs.", "Together these used 75 vCPU-minutes."]}}